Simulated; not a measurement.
{"formula": "VF2", "space_group": "P4_2/mnm", "property": "refractive index and optical absorption", "method": {"name": "r²SCAN+U by independent particles, moved to HSE06's gap, without excitons, local fields, phonons or spin–orbit coupling", "program": "dft", "known_error": "We have no test on magnets, and in our tests on 54 other crystals with direct gaps over 1.2 eV, it missed the refractive index measured below the gap by 3% on average."}, "notes": ["In a magnet one shift for all transitions is crude, and those within an ion's own shell, which colour many such crystals, are missing.", "The onsets share the error of HSE06's gap. In our tests on 44 magnetic insulators of 3d metals, HSE06 missed the measured gap, mostly an edge of absorption, by 0.7 eV on average, and was usually too wide.", "The remaining notes are on the crystal's structure and ground state.", "In our tests on five chlorides and bromides, the gap in r²SCAN with a U was up to 1.5 eV too narrow. We have tested no fluoride, whose gap may be several eV too narrow.", "r²SCAN+U can choose the wrong magnetic order, or give one to a crystal that really has none."], "caution": "Some of these results are doubtful; see the notes after them.", "values": {"refractive_index_at_long_wavelengths": 1.56, "electronic_permittivity": 2.42, "refractive_index_at_589_nm": 1.57, "refractive_index_at_589_nm_by_polarisation": {"across c": 1.57, "along c": 1.58}, "birefringence_at_long_wavelengths": 0.014, "birefringence_at_589_nm": 0.014, "abbe_number": 53, "onset_of_direct_absorption_at_1_per_μm_eV": 4.69, "onset_above_band_gap_eV": 1.08, "onset_of_direct_absorption_at_10_per_μm_eV": 5.03, "direct_absorption_at_589_nm_per_μm": 0, "efficiency_of_an_ideal_solar_cell_0.5_μm_thick_by_direct_absorption_percent": 0.0}, "structure": {"cell": {"a": 4.825, "c": 3.223}, "sites": [["V", "2a", 0, 0, 0], ["F", "4f", 0.3042, 0.3042, 0]], "relaxed_in": "r²SCAN+U (U = 1 eV on V)", "starting_structure": "a measured one from the Crystallography Open Database"}, "ground_state": {"method": "r²SCAN+U", "program": "dft", "energy_above_hull_meV_per_atom": 0, "magnetic_order": "antiferromagnetic"}, "notes_on_the_results": {"notes": ["Every transition is moved up by 1.03 eV, which makes the least direct gap 3.64 eV, as in HSE06. The band gap in HSE06 is 3.61 eV, and without phonons nothing is absorbed between the two.", "The transition across r²SCAN+U's least direct gap is forbidden or nearly so: its Kane energy 2|p|²/m is under 0.01 eV. No transition at that point up to 3.0 eV higher has a mean Kane energy of 1 eV.", "Direct absorption that is under 1 per μm, but can still matter in a thick piece, begins at the least direct gap of 3.64 eV.", "Some polarisation reaches 1 per μm at 4.61 eV, and at 4.91 eV all of them do, a spread of 0.30 eV. By axis, it is first reached at 4.66 eV across c and 4.79 eV along c.", "Up to 11 eV, the mean ε₂, smoothed, has peaks of 0.67 at 5.1 eV and 0.83 at 6.2 eV.", "The order of its spins splits polarisations that the given structure makes alike, so the spread of the onsets is unsure, and the birefringence may owe something to that order."]}, "run_times": {"this_property": ["HSE06 single point with band energies (12 atoms, 75 k-points, bands at 1 k-point, spin-polarised): 67 s on 16 vCPUs (AMD EPYC).", "r²SCAN+U single point with independent-particle optics, 2 runs (12 atoms, 256 k-points, spin-polarised): 28 s (1 k-point for the optics, 39 empty bands) and 3.5 min (54 empty bands) on 16 vCPUs (AMD EPYC).", "Together these used 82 vCPU-minutes."]}}